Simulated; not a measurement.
{"formula": "BaAl2O4", "space_group": "P6_3", "property": "point defect", "of": {"defect": "Ti on Al's site", "site": ["Al", "6c", 0.1539, 0.3281, 0.7048]}, "method": {"name": "HSE06 supercell at one k-point, with the atoms held where r²SCAN left them after a search in PBEsol, and corrected for its size", "program": "VASP 6.6.1, with our DFT code for the band gap and the permittivities, and pydefect 0.10.1 for the correction", "known_error": "Twenty donors' levels were 0.13 eV from measured ones on average, but the eight deeper than 0.1 eV were 0.3 off and the worst 1.2."}, "notes": ["Where Ti has a partly filled d or f shell, its levels are less sure, since its structures and spins are r²SCAN's, and a hybrid too can misplace such a shell.", "Only the nearest neighbours are listed, so longer bonds may be left out.", "The remaining notes are on the crystal's structure and ground state.", "The gap in r²SCAN is typically 20 to 30% too narrow, by our tests."], "caution": "Some of these results are doubtful; see the notes after them.", "structure": {"cell": {"a": 10.458, "c": 8.789}, "sites": [["Ba", "2a", 0, 0, 0], ["Ba", "6c", 0.0077, 0.5009, 0.0121], ["Al", "2b", "1/3", "2/3", 0.2018], ["Al", "2b", "1/3", "2/3", 0.8009], ["Al", "6c", 0.1539, 0.3281, 0.7048], ["Al", "6c", 0.1552, 0.3311, 0.3181], ["O", "2b", "1/3", "2/3", 1.0013], ["O", "6c", -0.0031, 0.8197, 0.7342], ["O", "6c", -0.0004, 0.3136, 0.8006], ["O", "6c", 0.1112, 0.3212, 0.5114], ["O", "6c", 0.1818, 0.6846, 0.7439], ["O", "6c", 0.1792, 0.5009, 0.2565]], "relaxed_in": "r²SCAN", "starting_structure": "a measured one from the Crystallography Open Database"}, "values": {"host_band_gap_eV": 5.8, "stable_charges": [1, 0], "transition_levels": [{"charges": "+1/0", "above_valence_band_eV": 4.73, "below_conduction_band_eV": 1.07}]}, "ground_state": {"method": "r²SCAN", "program": "our DFT code", "energy_above_hull_meV_per_atom": 0, "magnetic_order": "none"}, "notes_on_the_results": {"notes": ["Charges from +1 to −1 were calculated, in a supercell of 112 atoms whose images lie 10.5 Å apart. There, at one mean-value k-point, away from Γ, VASP relaxed eleven defect structures with PBEsol, and then, with r²SCAN, the best at each charge that the defect held. A relaxation stops, often at its first step in the second functional, once it is predicted to gain under 4 meV more in the first or 8 meV in the second, and that gain is counted. One that runs out of steps may have up to 50 meV left. The size correction (after Kumagai and Oba) uses a static permittivity of 10.6 to 10.8 by axis. Of three sites it is on the one that is lowest at a charge of +1, by 0.03 and 0.07 eV in PBEsol. Its other charges were started only there, and on another site its levels may differ. Of the four sites that Al has, only three were calculated.", "VASP then ran HSE06 on three of the defect's structures and on the perfect cell, with the atoms held. Those are the states that were stable in r²SCAN or might become so, and the hybrid hasn't tested any other charge. The valence-band top is the perfect cell's highest level, moved by r²SCAN's step from its k-point to the true top, and the gap of 5.8 eV is HSE06's by our DFT code.", "As the Fermi level rises through the gap, the defect's charge goes from +1 to 0. (+1/0) lies 4.73 eV above the valence-band top and 1.07 eV below the conduction-band bottom. No negative state was found to be stable in the gap (though the crossing (0/−1) lies only 0.18 eV inside the conduction band).", "Counting from the valence-band top, the study from r²SCAN's energies, in the same gap, has (+1/0) at 4.91 eV; (0/−1) at 5.79 eV.", "At a charge of +1, it has 4 O at 1.80 to 1.83 Å, where Al had 4 O at 1.76 Å. At a charge of 0, with one unpaired electron and 95% of the atoms' spin on one Ti, it has 4 O at 1.88 to 1.92 Å, where Al had 4 O at 1.76 Å.", "HSE06 often makes so wide a gap too narrow, by a few tenths of an eV or, in the widest, by over 2 eV, so levels may lie further from one edge or both than is given, and one just inside the true gap may be missed."]}, "run_times": {"this_property": ["Our DFT code, r²SCAN single point (56 atoms, 3×3×3 k-mesh): 14 s on 16 vCPUs (AMD EPYC).", "Our DFT code, HSE06 single point with band energies (56 atoms, 12 k-points, bands at 1 k-point): 3.6 min on 32 vCPUs (AMD EPYC).", "Our DFT code, r²SCAN single point with band energies (56 atoms, 36 k-points, bands at 4 k-points): 24 s on 16 vCPUs (AMD EPYC).", "Our DFT code, r²SCAN DFPT Γ-point phonons, permittivity and Born charges with their ground state (56 atoms, 3×3×3 k-mesh, further k-points of its own for the field's response): 6.1 min on 16 vCPUs (AMD EPYC).", "pydefect, finite-size charge corrections, 12 runs: 2 to 4 s each on 4 vCPUs, summing to 32 s.", "Its runs, timed or not, include those on the perfect crystal, and the semilocal search for the defect's structures."]}}